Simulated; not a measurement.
{"property": "core-level binding energies and their shifts (XPS)", "surface": "amorphous HfO₂ with 6.7 F per nm²", "species": "N2 (nitrogen), adsorbed whole. 1 of its N is bonded to 1 Hf of the surface.", "structure_from": "r²SCAN+rVV10 in our DFT code relaxed it, after a search with a learned potential. It's the lowest structure found in which the adsorbate stays whole, and its reactions, which may lead lower, weren't searched for. In that functional it lies at -0.42 eV from the clean slab and the free adsorbate.", "series": ["Core levels after adsorption of light diatomic gases on amorphous HfO₂ with 6.7 F per nm², changing the molecule"], "slab": "The slab was cut from a glass that the learned potential PET-MAD-S 1.6 quenched from the melt, and that r²SCAN+rVV10 relaxed to zero stress. Its lower part is held, and carries three split water molecules. That potential placed the water, and annealed the slab, and r²SCAN+rVV10 then chose among several forms. The top's F atoms took the places of the hydroxyls from four split water molecules. Here its cell has 55 O, 28 Hf, 8 F, 6 H and 2 N in all, on 1.19 nm², which makes 0.84 of the added species per nm². This is one patch of 1.2 nm² of one glass, whose sites differ from each other and from other patches'. The clean face is metastable, as a rearranged form of a slab of 97 atoms lies about 0.3 eV lower in r²SCAN+rVV10.", "definition": "A binding energy is the energy that takes one electron out of that atom's core shell, with the other electrons relaxed and the nuclei held, as in the main line of an X-ray photoelectron spectrum (XPS). It counts from the clean face's vacuum level, with the substrate's own lines held where they are on the clean face, as spectra are aligned in practice. A measured spectrum counts from the sample's Fermi level, and so lies several eV lower, so it's the distances between the lines here, the substrate's included, that compare with one. A shift is this line less the other, so that a positive one is a higher binding energy. Its initial-state part is the change in the depth of the shell's Kohn–Sham level without a hole, and its final-state part is the rest, which is negative where the hole is better screened. Satellites, multiplets and vibrations are left out.", "method": "Plane-wave PAW DFT in VASP 6.6.1, in r²SCAN, HSE06 and PBEsol, all on that one structure, with a cutoff of 450 eV, real-space projectors, Gaussian smearing of 0.05 eV, the Γ point, and the Coulomb kernel cut off across the vacuum. The PAW files are O, Hf_sv_GW, F, H and N_GW. Each energy is the difference of two self-consistent total energies, with and without the hole (ΔSCF). The hole is spherical and has no spin, and the rest of the core is frozen. The runs have no spin. The electron leaves the slab. Our own classical correction turns the thin slab, with a hole in every cell, into a thick solid with one hole. It treats the hole as a charge in a layered dielectric (after Komsa and Pasquarello, Phys. Rev. Lett. 110, 095505, 2013), whose permittivity is the slab's own answer to a field in r²SCAN. With a hole the bands' fillings are held, with few or no empty bands, so VASP's warnings of too few bands and of their order are expected. The energy is minimised until a step gains under 3 meV, or for at most 16 steps (twice, if those still gain over 30), in PBEsol from the ground state's orbitals, and then in each other functional from the last one's. That aims at the state which grows out of the ground state, though where the hole pulls an empty level down, electrons can drift into it. Charges are Bader's, from critic2, and count the hole's own. They're only a rough guide to a shift, since a hole makes its atom's basin swell, and the border between two atoms of one element moves easily. So a species' gain of Bader electrons overstates what the hole draws from the slab, most of all where its atom is bonded to the surface. A bond here is a distance within about 0.4 Å of the sum of two covalent radii.", "scale": "The calculation gives only differences, so each functional is made to match one measured line of each element, which no shift depends on: N 1s at 405.52 eV in NH3 gas (as given by Jana and Herbert, 2023); Hf 4f7/2 at 14.2 eV from the Fermi level in hafnium (as given by the X-Ray Data Booklet), with HSE06 made to match r²SCAN on HfCl4 gas instead; O 1s at 539.9 eV in H2O gas (as given by Ozaki et al., 2016). ", "known_errors": "Our lab check was on OH, water and small molecules on oxides, half of them on TiO₂. r²SCAN missed 14 measured shifts between two lines of one element in one sample by 0.30 eV on average, or 11% of their mean size (HSE06 by 0.31 eV and PBEsol by 0.29 eV), and by 1.1 at most, and had the right sign in 14 of the 14 of 0.2 eV or more. It missed 4 distances between lines of unlike elements by 0.34 eV on average, or 0.16% (HSE06 by 0.26 eV and PBEsol by 0.53 eV), and by 0.5 at most. That met our own marks. It had no case like this one, with such a species on this sort of substrate, so these values' errors may be larger. A transition metal's own line in a compound is less sure: r²SCAN missed 6 measured shifts of Ti, Cr, Fe and Co between gases by 0.45 eV on average, or 18% (HSE06 by 0.30 eV). The scale of Hf is set in a metallic crystal, and carries over to other materials less well. On such scales r²SCAN's binding energies of gases were off from measurements by -0.1 to +0.1 eV for Sn, -1.2 to -0.3 eV for Ti, -1.1 to -0.3 eV for Cr, +0.3 to +0.4 eV for Fe and +0.2 to +0.9 eV for Co (at most 0.3%), and no other element was tested. A distance between such a line and another element's has that error too, and shifts between like compounds should be surer. On the molecules by which we chose the PAW files, r²SCAN's shifts differed on average from those of all-electron PySCF, whose whole core relaxes, by 0.04 eV for N (1%; 8 molecules; 0.02 eV in the final-state part alone), 0.04 eV for Hf (2%; 3 molecules; 0.25 eV in the final-state part alone) and 0.03 eV for O (2%; 8 molecules; 0.05 eV in the final-state part alone). In tests on a few insulators and semiconductors, a line moved by 0.03 eV on average and 0.16 at most with the holes twice as far apart, at the same coverage (21 holes, in PBEsol); by 0.03 eV on average and 0.10 at most with a thicker slab (9 holes, in PBEsol); by 0.01 eV on average and 0.08 at most with a finer k-mesh (15 holes, in PBEsol); by 0.03 eV on average and 0.13 at most with a cutoff of 600 eV and exact projectors (9 holes, in r²SCAN). Between our thin slabs of one compound, the distance of the substrate's own lines from each other varies by up to about 0.4 eV (0.7 in SrTiO₃). No shift of a surface species from a free molecule was checked against measurements, and such a one also has the error of the face's vacuum level. The lines are for this coverage, and include the field of the species in the other cells. In three PBEsol tests outside metals, a quarter of the coverage moved a line by 0.14 to 0.37 eV, or 14 to 27% of the species' change to the vacuum level. A line also depends on its structure: bonds 0.02 Å shorter moved one molecule's Hf 4f by 0.22 eV.", "substrate": {"about": "Its own lines are of a hole on one atom near the clean slab's middle, which is only 7 Å under its outermost atoms, moved by their initial-state shifts to the mean of that element's atoms there.", "binding_energy_eV": {"Hf 4f7/2": {"r²SCAN": 21.88, "HSE06": 21.89, "PBEsol": 21.55}, "O 1s": {"r²SCAN": 535.63, "HSE06": 535.63, "PBEsol": 535.78}}, "standard_deviation_of_those_atoms'_levels_in_r²SCAN_eV": {"Hf": 0.26, "O": 0.31}, "electronic_permittivity_in_the_slab's_middle_in_r²SCAN": 4.3, "change_of_the_vacuum_level_from_the_clean_face's_in_r²SCAN_eV": -0.24}, "lines": [{"line": "N 1s", "atom": "N1", "which_is": "N in N2, bonded to N, and to Hf of the surface", "atoms_like_it_with_itself": 1, "bond_lengths_ang": {"N": [1.09], "surface Hf": [2.53]}, "height_over_the_clean_face's_outermost_heavy_atom_ang": -0.2, "binding_energy_eV": {"r²SCAN": null, "HSE06": null, "PBEsol": null}}, {"line": "N 1s", "atom": "N2", "which_is": "N in N2, bonded to N", "atoms_like_it_with_itself": 1, "bond_lengths_ang": {"N": [1.09]}, "height_over_the_clean_face's_outermost_heavy_atom_ang": 0.9, "binding_energy_eV": {"r²SCAN": null, "HSE06": null, "PBEsol": null}}, {"line": "Hf 4f7/2", "atom": "Hf3", "which_is": "surface Hf bonded to 3 O and 4 F, and to N of the species", "atoms_like_it_with_itself": 1, "bond_lengths_ang": {"O": [1.96, 2.02, 2.03], "F": [2.19, 2.2, 2.27, 2.64], "species N": [2.53]}, "height_over_the_clean_face's_outermost_heavy_atom_ang": -2.7, "binding_energy_eV": {"r²SCAN": 22.82, "HSE06": 22.87, "PBEsol": 22.43}, "shifts": [{"from": "the substrate's own line", "eV": {"r²SCAN": 0.94, "HSE06": 0.98, "PBEsol": 0.88}, "initial-state_part_in_r²SCAN_eV": 0.72, "final-state_part_in_r²SCAN_eV": 0.22}], "in_r²SCAN": {"bader_charge_without_and_with_the_hole_e": [2.7, 2.87], "correction_for_the_hole's_images_already_included_eV": 2.39}}], "agreement_of_the_functionals": {"shifts_whose_sign_they_agree_on": 1, "shifts_whose_sign_they_disagree_on": 0, "their_mean_span": "0.10 eV, or 11% of the shifts' mean size"}, "clean_face's_top_atoms'_binding_energies_in_r²SCAN_eV": ["Hf bonded to 5 O and F, 3.2 Å deep: 22.53", "Hf bonded to 6 O and F, 3.5 Å deep: 22.35", "Hf bonded to 5 F and O, 1.8 Å deep: 23.44", "Hf bonded to 3 O and 4 F, 2.7 Å deep: 22.87", "Hf bonded to 4 O and 2 F, 3.4 Å deep: 22.77"], "structure": {"about": "In Å, with z along the outward normal. The atoms with lines are numbered, and the rest of the species and the slab's nearest atoms follow.", "cell_ang": [[11.045, 0.0, 0.0], [-0.301, 10.819, 0.0], [0.0, 0.0, 24.0]], "atoms": ["N1 0.00 0.00 0.00", "N2 0.05 -0.05 1.09", "Hf3 -0.26 0.14 -2.52", "O -1.10 1.25 -3.90", "O 1.53 0.41 -3.41", "O -0.44 -1.36 -3.87", "F -1.56 -1.47 -1.80", "F 0.34 2.11 -1.74", "F -2.03 1.20 -1.57", "F 1.68 -1.45 -1.69", "O -3.36 -0.30 -3.41", "Hf -2.98 1.83 -3.32", "Hf -2.36 -2.19 -3.68", "Hf 0.26 -1.17 -5.79", "Hf 2.92 -1.28 -3.26"]}, "run_times": ["the ground state of a slab in VASP, in PBEsol and then r²SCAN and then HSE06, with its answer to a field (99 atoms): 1,808 s on 16 vCPUs (AMD EPYC).", "a core hole of a slab in VASP, in PBEsol and then r²SCAN and then HSE06, 3 runs (99 atoms): 1,515 to 2,436 s each on 16 vCPUs (AMD EPYC, Intel Xeon).", "a core hole of a slab in VASP, in r²SCAN and then HSE06, 2 runs (99 atoms): 1,543 to 1,723 s each on 16 vCPUs (AMD EPYC, Intel Xeon)."]}